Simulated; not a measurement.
{"formula": "CoScTe", "space_group": "F-43m", "property": "effective masses", "method": {"name": "r²SCAN without spin–orbit coupling or phonons, as the bare bands' conductivity masses, averaged over each edge's carriers at 300 K", "program": "The DFT code and BoltzTraP2 26.3.1", "known_error": "We have no test on the edges of a gap that may lie between d levels, whose masses depend strongly on the functional."}, "notes": ["The distance to the next band is the least at one k-point, among the states within 0.1 eV of the edge.", "Spin–orbit coupling on its heavy atoms can change the masses markedly.", "Spin–orbit coupling splits a degenerate valence top, and in our tests on nine cubic crystals made the holes' density-of-states mass 1.8 times lighter.", "Coordinates of k are in the reciprocal axes of the conventional cell.", "The remaining notes are on the crystal's structure and ground state.", "r²SCAN puts the magnetic metals Cr, Fe and Co too low in energy beside many of their compounds, so this crystal's energy above the hull may be too high."], "caution": "The crystal's structure or ground state is in some doubt; see the notes after the results.", "values": {"electron_mass_mₑ": 1.0, "electron_density_of_states_mass_mₑ": 5.3, "effective_density_of_conduction_states_at_300_K_per_cm3": 3.1e+20, "conduction_bottom_at": "near k = (0.58, 0, 0)", "distance_to_the_next_conduction_band_eV": 1.01, "hole_mass_mₑ": 0.56, "hole_density_of_states_mass_mₑ": 2.0, "effective_density_of_valence_states_at_300_K_per_cm3": 7.3e+19, "valence_top_at": "Γ", "distance_to_the_next_valence_band_eV": 0.0}, "structure": {"cell": {"a": 6.019}, "sites": [["Co", "4a", 0, 0, 0], ["Sc", "4c", 0.25, 0.25, 0.25], ["Te", "4d", 0.75, 0.75, 0.75]], "relaxed_in": "r²SCAN", "starting_structure": "a calculated one from the Materials Project"}, "ground_state": {"method": "r²SCAN", "program": "dft", "energy_above_hull_meV_per_atom": 148, "magnetic_order": "none"}, "notes_on_the_results": {"notes": ["Three bands meet at the valence top, to within 5 meV.", "The remaining notes are on the crystal's structure and ground state.", "Without spin–orbit coupling, a narrow gap in r²SCAN of a compound of Sb, Te, Hg or Tl can be too wide as well as too narrow."]}, "run_times": {"this_property": ["r²SCAN single point with band energies, 7 runs (3 atoms, 6×6×6 k-mesh): from 4 s (bands at 2 k-points) to 11 s (bands at 188 k-points) on 4 vCPUs (AMD EPYC), summing to 57 s.", "BoltzTraP2, band interpolation and Boltzmann transport (3 atoms, 6 bands, 676 irreducible k-points): 56 s on 4 vCPUs (AMD EPYC).", "Together these used 7.5 vCPU-minutes."]}}